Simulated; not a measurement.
{"formula": "CoZrSbO6", "space_group": "P4_2nm", "property": "effective masses", "method": {"name": "r²SCAN+U without spin–orbit coupling or phonons, as the bare bands' conductivity masses, averaged over each edge's carriers at 300 K", "program": "The DFT code and BoltzTraP2 26.3.1", "known_error": "We have no test on magnets or on bands as narrow as its electrons', whose masses depend strongly on the functional and the U, and whose real carriers often hop as small polarons."}, "notes": ["A carrier's mass is the harmonic mean over directions.", "The distance to the next band is the least at one k-point, among the states within 0.1 eV of the edge.", "The masses are averaged over magnetic domains.", "The moments are held in their order, which a real crystal may have lost at 300 K. Another order, even of nearly the same energy, can halve or double a heavy mass.", "Values are capped at 50 mₑ. A heavier mass is only rough, and the interpolation's noise can make it far too light.", "These masses can depend strongly on the U, and with the same U two codes differed by a quarter in one of our tests. Real carriers in such a crystal may hop as small polarons, which are left out.", "The remaining notes are on the crystal's structure and ground state.", "In our tests on oxides, the gap in r²SCAN with a U missed measured ones by 0.5 eV on average, and was about as often too wide as too narrow.", "r²SCAN+U can choose the wrong magnetic order, or give one to a crystal that really has none."], "caution": "Some of these results are doubtful; see the notes after them.", "values": {"electron_mass_mₑ": 24, "electron_masses_by_direction_mₑ": {"in the ab plane": 18, "along c": "over 50"}, "electron_density_of_states_mass_mₑ": 18, "effective_density_of_conduction_states_at_300_K_per_cm3": 1.9e+21, "distance_to_the_next_conduction_band_of_its_spin_eV": 0.0, "hole_mass_mₑ": 1.9, "hole_masses_by_direction_mₑ": {"in the ab plane": 1.9, "along c": 2.0}, "hole_density_of_states_mass_mₑ": 1.8, "effective_density_of_valence_states_at_300_K_per_cm3": 6.3e+19, "distance_to_the_next_valence_band_of_its_spin_eV": 0.28}, "structure": {"cell": {"a": 4.704, "c": 9.405}, "sites": [["Co", "2a", 0, 0, 0], ["Zr", "2a", 0, 0, 0.3307], ["Sb", "2a", 0, 0, 0.6681], ["O", "4c", 0.1878, 0.1878, 0.832], ["O", "4c", 0.2008, 0.2008, 0.5089], ["O", "4c", 0.2029, 0.2029, 0.1654]], "relaxed_in": "r²SCAN+U (U = 2.3 eV on Co)", "starting_structure": "a calculated one from the Alexandria database"}, "ground_state": {"method": "r²SCAN+U", "program": "dft", "energy_above_hull_meV_per_atom": 79, "magnetic_order": "antiferromagnetic", "kind_of_order_is_decided_in_this_method": false}, "notes_on_the_results": {"notes": ["Electrons: 17.7 mₑ in the ab plane and 92 along c, with a harmonic mean of 24.2. Their density-of-states mass, with all bands and valleys, is 17.7 mₑ. At the edge's own wavevector, the next band of its spin lies 0.02 eV higher. Among the states within 0.1 eV of the edge, that vertical distance falls to zero.", "The gap of these bands, 1.46 eV, is well under HSE06's, 2.70, but HSE06 can overstate the gaps of such compounds, so either may be the nearer.", "The magnetic cell is twice as large as the crystal's primitive cell. That folds the bands, so the next band can be the same one, brought from another wavevector."]}, "run_times": {"this_property": ["r²SCAN+U single point with band energies, 8 runs (36 atoms, 90 k-points, spin-polarised): from 2.1 min (bands at 120 k-points) to 5.0 min (bands at 215 k-points) on 16 vCPUs (AMD EPYC), summing to 29 min.", "BoltzTraP2, band interpolation and Boltzmann transport (36 atoms, 18 bands, 405 irreducible k-points): 20 s on 4 vCPUs (AMD EPYC).", "Together these used 7.7 vCPU-hours."]}}